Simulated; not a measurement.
{"formula": "Cd12Ge17B8O58", "space_group": "P-4", "property": "relaxed structure and ground state", "method": {"name": "revPBE", "program": "dft", "in_general": "The crystal is relaxed with density functional theory in a plane-wave PAW code, using revPBE, a GGA functional, with spin. DFT starts from a learned potential's guess (PET-MAD or PET-OMat) where that lies near the starting structure, and from the starting structure too where the guess goes far. A few collinear magnetic orders are tried wherever a moment survives, and the relaxation keeps the starting symmetry unless such an order lowers it. All this is at 0 K, for perfectly ordered crystals, without zero-point energy, spin–orbit coupling, a Hubbard U or long-range dispersion forces."}, "structure": {"cell": {"a": 15.285, "c": 4.812}, "sites": [["Cd", "4h", 0.0122, 0.3215, 0.4846], ["Cd", "4h", 0.106, 0.8546, 0.4897], ["Cd", "4h", 0.242, 0.64, 0.4991], ["Ge", "1a", 0, 0, 0], ["Ge", "4h", 0.1043, 0.5147, 0.9973], ["Ge", "4h", 0.1918, 0.2833, -0.0022], ["Ge", "4h", 0.2173, 0.4231, 0.496], ["Ge", "4h", 0.3557, 0.4636, 0.9912], ["B", "4h", 0.027, 0.1848, 0.9631], ["B", "4h", 0.1177, 0.7087, 0.9766], ["O", "2g", 0, 0.5, 0.1695], ["O", "4h", 0.0217, 0.0956, 0.8012], ["O", "4h", 0.0336, 0.1775, 0.2552], ["O", "4h", 0.0502, 0.767, 0.8502], ["O", "4h", 0.1019, 0.6198, 0.8342], ["O", "4h", 0.1059, 0.2271, 0.8188], ["O", "4h", 0.114, 0.434, 0.7297], ["O", "4h", 0.1197, 0.7079, 0.2731], ["O", "4h", 0.1433, 0.3487, 0.2653], ["O", "4h", 0.1849, 0.5206, 0.268], ["O", "4h", 0.2043, 0.7381, 0.8418], ["O", "4h", 0.2564, 0.3276, 0.7218], ["O", "4h", 0.2822, 0.5031, 0.7246], ["O", "4h", 0.312, 0.395, 0.2576], ["O", "4h", 0.3996, 0.5585, 0.1626]], "relaxed_in": "revPBE", "starting_structure": "a measured one from the Crystallography Open Database", "before_relaxation": {"space_group": "P-4", "cell": {"a": 14.928, "c": 4.697}, "sites": [["Cd", "4h", 0.0108, 0.3253, 0.4838], ["Cd", "4h", 0.1064, 0.8537, 0.4898], ["Cd", "4h", 0.2461, 0.6383, 0.4972], ["Ge", "1a", 0, 0, 0], ["Ge", "4h", 0.1045, 0.5136, 0.9999], ["Ge", "4h", 0.192, 0.2827, 0.0009], ["Ge", "4h", 0.2168, 0.4223, 0.4981], ["Ge", "4h", 0.3553, 0.4624, 0.9927], ["B", "4h", 0.0276, 0.1849, 0.9626], ["B", "4h", 0.118, 0.7074, 0.9736], ["O", "2g", 0, 0.5, 0.1767], ["O", "4h", 0.0213, 0.0948, 0.7983], ["O", "4h", 0.0342, 0.1784, 0.2575], ["O", "4h", 0.0495, 0.7655, 0.8474], ["O", "4h", 0.1024, 0.6172, 0.8295], ["O", "4h", 0.1074, 0.2267, 0.8151], ["O", "4h", 0.1132, 0.4326, 0.7297], ["O", "4h", 0.1213, 0.706, 0.2741], ["O", "4h", 0.1432, 0.3491, 0.2665], ["O", "4h", 0.1862, 0.5193, 0.2697], ["O", "4h", 0.2052, 0.7373, 0.8346], ["O", "4h", 0.257, 0.3288, 0.7271], ["O", "4h", 0.2814, 0.5031, 0.7265], ["O", "4h", 0.3128, 0.394, 0.2634], ["O", "4h", 0.3988, 0.5584, 0.1622]]}}, "values": {"volume_Å3_per_atom": 11.83, "density_g_per_cm3": 5.31, "formation_energy_eV_per_atom": -1.527, "band_gap_eV": 1.91, "least_direct_gap_eV": 2.06, "magnetic_order": "none"}, "measured": ["The calculation began from the structure of COD 4326212 (Xu et al., Inorganic Chemistry, 2011, doi:10.1021/ic2008254)."], "notes_on_the_results": {"notes": ["Relaxed Cd₁₂Ge₁₇B₈O₅₈: space group P-4, 95 atoms in the primitive cell, 11.83 Å³ per atom, 5.31 g/cm³", "Neighbours: Cd1 and Cd3 have 7 O at 2.30 to 2.72 Å [more O from 3.16 Å]. Cd2 has 8 O at 2.35 to 2.88 Å. Ge1, Ge2, Ge3 and Ge5 have 4 O at 1.78 to 1.81 Å [GeO₄ tetrahedron, angles 103 to 123°]. Ge4 has 6 O at 1.90 to 1.95 Å [GeO₆ octahedron, angles 85 to 96°]. B1 and B2 have 4 O at 1.41 to 1.57 Å. O1 and O15 have 2 Ge at 1.80 to 1.81 Å (126 to 127° apart). O2, O5 and O6 have 1 B at 1.53 to 1.57 Å, 1 Ge at 1.78 to 1.79 Å (B–O–Ge 117 to 126°) and 2 Cd at 2.36 to 2.70 Å. O3 and O8 have 1 B at 1.41 to 1.43 Å and 3 Cd at 2.30 to 2.48 Å. O4 has 2 B at 1.49 Å (134° apart) and 2 Cd at 2.35 and 2.42 Å. O7, O13 and O14 have 2 Ge at 1.79 to 1.95 Å (121 to 126° apart) and 1 Cd at 2.44 to 2.72 Å. O9, O10 and O12 have 2 Ge at 1.79 to 1.95 Å (120 to 124° apart) and 1 Cd at 2.30 to 2.31 Å. O11 has 1 B at 1.54 Å, 1 Ge at 1.79 Å (B–O–Ge 125°) and 2 Cd at 2.30 and 2.88 Å. The shortest Cd–B distance is 3.08 Å, Ge–Ge 3.22 Å, Cd–Cd 3.24 Å and Cd–Ge 3.34 Å.", "Formation energy: −1.527 eV per atom, from hcp Cd (space group P6_3/mmc), Ge (space group Fd-3m), α-rhombohedral B (space group R-3m) and O₂ molecules.", "Magnetism: no moments survive from a start with parallel spins.", "Band gap (revPBE): 1.91 eV, indirect, from Z to Γ. The least direct gap is 2.06 eV, at Γ."]}, "run_times": {"this_calculation": ["The learned potential PET-MAD, first guess at the structure, which DFT may not use (95 atoms): 30 s on 4 vCPUs (Intel Xeon).", "revPBE single point, 2 runs (95 atoms): 45 s (32 k-points) and 58 s (12 k-points, spin-polarised) on 16 vCPUs (AMD EPYC).", "revPBE relaxation (95 atoms, 12 k-points, 7 steps): 43 s on 16 vCPUs (AMD EPYC).", "revPBE single point with band energies, 2 runs (95 atoms, 12 k-points): 2.2 min (bands at 53 k-points) and 2.5 min (bands at 19 k-points) on 16 vCPUs.", "Together these used 1.9 vCPU-hours."]}}